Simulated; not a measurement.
{"formula": "MgMn3O(PO4)3", "space_group": "P2_1/m", "property": "band gap", "method": {"name": "HSE06, without phonons or spin–orbit coupling", "program": "dft", "known_error": "In our tests on 44 magnetic insulators of 3d metals, HSE06 missed the measured gap, mostly an edge of absorption, by 0.7 eV on average, and was usually too wide."}, "notes": ["Whether the gap is direct is judged in the zone of the magnetic cell, which is twice as large as the crystal's primitive cell and folds its bands.", "Excitations within a partly filled d shell can absorb light far below this gap.", "The remaining notes are on the crystal's structure and ground state.", "r²SCAN+U can choose the wrong magnetic order, or give one to a crystal that really has none."], "caution": "The crystal's structure or ground state is in some doubt; see the notes after the results.", "values": {"band_gap_eV": 2.93, "gap_type": "direct", "least_direct_gap_eV": 2.93, "sizes_of_the_largest_moments_within_atomic_spheres_μB": {"Mn": 3.34}}, "structure": {"cell": {"a": 7.398, "b": 6.215, "c": 9.906, "beta": 102.83}, "sites": [["Mg", "2e", 0.2531, 0.25, 0.8244], ["Mn", "2a", 0, 0, 0], ["Mn", "2e", 0.2955, 0.25, 0.2627], ["Mn", "2e", 0.7694, 0.25, 0.3874], ["P", "2e", 0.2331, 0.25, 0.5249], ["P", "2e", 0.6568, 0.25, 0.0717], ["P", "2e", 0.785, 0.25, 0.7189], ["O", "2e", 0.0689, 0.25, 0.4005], ["O", "2e", 0.1174, 0.25, 0.0929], ["O", "2e", 0.4053, 0.25, 0.4613], ["O", "2e", 0.4976, 0.25, -0.0493], ["O", "2e", 0.5932, 0.25, 0.2115], ["O", "2e", 0.8404, 0.25, 0.5799], ["O", "2e", 0.9695, 0.25, 0.8311], ["O", "4f", 0.2161, 0.5494, 0.9222], ["O", "4f", 0.2367, 0.0611, 0.6297], ["O", "4f", 0.3255, 0.5518, 0.2586]], "relaxed_in": "r²SCAN+U (U = 1.7 eV on Mn)", "starting_structure": "a calculated one from the Materials Project"}, "ground_state": {"method": "r²SCAN+U", "program": "dft", "energy_above_hull_meV_per_atom": 20, "band_gap_eV": 1.38, "magnetic_order": "antiferromagnetic"}, "notes_on_the_results": {"notes": ["The remaining notes are on the crystal's structure and ground state.", "The crystal's relaxation moved far from the starting structure."]}, "run_times": {"this_property": ["HSE06 single point with band energies (80 atoms, 9 k-points, bands at 3 k-points, spin-polarised): 77 s on 32 vCPUs (AMD EPYC)."]}}